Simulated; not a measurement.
{"formula": "Gd3ONSe2", "space_group": "C2/m", "property": "magnetic ground state among collinear orders", "method": {"name": "r²SCAN", "program": "dft", "known_error": "On compounds whose moments are Gd's in our tests, it told rightly whether a magnet has a net moment or is an antiferromagnet in 74 of 88, and gave a net moment to 14 of the 68 antiferromagnets. Its competing phases and elements may have used one too. Put on one zero, their energies agreed within 0.13 meV per atom in nine of ten, but about one magnetic run in fifty ended in another state."}, "notes": ["The moments are spins alone, and a site's is that within a sphere whose radius is about 0.4 of its atom's shortest bond.", "A label such as Gd1 counts that element's sites, in the structure's order.", "The gap in r²SCAN is typically 20 to 30% too narrow, by our tests."], "caution": "Some of these results are doubtful; see the notes after them.", "structure": {"cell": {"a": 15.625, "b": 3.953, "c": 9.8, "beta": 97.49}, "sites": [["Gd", "4i", 0.0448, 0, 0.2611], ["Gd", "4i", 0.1963, 0, 0.6745], ["Gd", "4i", 0.3912, 0, 0.054], ["O", "4i", 0.4647, 0, 0.8608], ["N", "4i", 0.0972, 0, 0.8115], ["Se", "4i", 0.2124, 0, 0.1504], ["Se", "4i", 0.3714, 0, 0.5267]], "relaxed_in": "r²SCAN", "starting_structure": "a calculated one from the Materials Project"}, "values": {"magnetic_order": "antiferromagnetic", "kind_of_order_is_decided_in_this_method": false, "net_moment_μB_per_formula_unit": 0.0, "site_moments_μB": {"Gd1": [6.84, -6.84], "Gd2": [6.81, -6.81], "Gd3": [6.86, -6.86]}, "list_of_orders": [{"order": "the ground state's order (spins opposed in all of the Gd1–Gd3 pairs at 3.54 Å, none of the Gd3–Gd3 pairs at 3.69 Å, all of the Gd2–Gd3 pairs at 3.72 Å, all of the Gd2–Gd2 pairs at 4.46 Å, all of the Gd1–Gd2 pairs at 5.93 Å, all of the Gd2–Gd3 pairs at 5.98 Å and all of the Gd1–Gd3 pairs at 6.02 Å)", "energy_meV_per_magnetic_atom": -5.9}, {"order": "spins opposed in all of the Gd1–Gd3 pairs at 3.54 Å, all of the Gd3–Gd3 pairs at 3.69 Å, all of the Gd2–Gd3 pairs at 3.72 Å, none of the Gd2–Gd2 pairs at 4.46 Å, all of the Gd1–Gd2 pairs at 5.93 Å, all of the Gd2–Gd3 pairs at 5.98 Å and none of the Gd1–Gd3 pairs at 6.02 Å", "energy_meV_per_magnetic_atom": -5.2}, {"order": "spins opposed in all of the Gd1–Gd3 pairs at 3.54 Å, none of the Gd3–Gd3 pairs at 3.69 Å, none of the Gd2–Gd3 pairs at 3.72 Å, all of the Gd2–Gd2 pairs at 4.46 Å, all of the Gd1–Gd2 pairs at 5.93 Å, all of the Gd2–Gd3 pairs at 5.98 Å and none of the Gd1–Gd3 pairs at 6.02 Å", "energy_meV_per_magnetic_atom": -5.1}, {"order": "parallel spins", "energy_meV_per_magnetic_atom": 0}]}, "ground_state": {"method": "r²SCAN", "program": "dft", "energy_above_hull_meV_per_atom": 1}, "notes_on_the_results": {"notes": ["By their coarse meshes of k-points, the list's energies can be several meV off.", "The magnetic order is undecided, since the lowest states are too close to rank with confidence. One of them has a net moment of 7.0 μB per formula unit, and the values are for another. Spins are opposed in all of the Gd1–Gd3 pairs at 3.54 Å and in none of the Gd3–Gd3 pairs at 3.69 Å. The pairs that Se bridges at over 140° are Gd–Se–Gd at 5.93 to 6.02 Å (176 to 177°), all opposed.", "This is the lowest state found from 42 collinear starts. The list's distances and energies, per Gd, are from rougher runs with fewer k-points, on the structure relaxed from parallel spins. With the full k-points, and relaxed only where that promised a gain, this state lies 5.9 meV per Gd below parallel spins. Relaxing this order promised next to no gain, so its structure is the one to which the parallel start relaxed. The list leaves out further states, from −4.9 up."]}}